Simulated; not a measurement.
{"material": "Nb(110) on MoSi₂(001) (molybdenum disilicide structure)", "family": "metal films on ceramics with which they would react", "design": {"metal": "Nb(110)", "substrate": "MoSi2(001)"}, "interface": "Nb(110) on MoSi₂(001) (molybdenum disilicide structure)", "metal_structure": "bcc", "model": "A clean film on a clean face, at 0 K. It is strained to a common cell with at least six of its atoms to a layer, and never to a smaller one or a multiple of that, even where the two lattices match, so it usually meets the face at many different sites. The work of adhesion is the work to part them, or twice the metal's surface energy if that is less. The contact angle follows from it by the Young–Dupré equation.", "method": "r²SCAN+rVV10 with PAW at 450 eV, in the DFT code. The learned potential PET-MAD searched for the face's reconstruction and the film's placing, and DFT relaxed the lowest that it found, with the ceramic's lower half held and the film's outer layers rigid. There is no dipole correction. Each material's crystal and surface energy, and an insulator's band edges, were calculated once beforehand, and aren't among this design's timed runs.", "check_against_measurements": {"summary": "This method failed its check. On 45 pairs that would react, changes in the work of adhesion were 1.3 J/m² from those of liquid drops, mostly read at second hand, where 0.45 was allowed and predicting none gives 0.94. Under half of the large changes had the right sign. The drops' works were divided by 0.78, for temperature. A real drop lies on the products of its reaction, while this film lies on the unreacted crystal. The angle was not scored, and the height and any barrier are unchecked.", "properties": {}}, "work_of_adhesion_J_per_m2": 4.4, "work_to_part_J_per_m2": 4.4, "work_to_part_before_sides_relax_J_per_m2": 4.99, "work_to_part_by_PET_MAD_J_per_m2": 3.55, "given_back_as_sides_relax_J_per_m2": {"film": 0.26, "ceramic": 0.33}, "contact_angle_degrees": 39, "metal_surface_energy_J_per_m2": 2.48, "ceramic_surface_energy_mean_of_both_faces_J_per_m2": 2.74, "first_layer_above_highest_ceramic_atom_angstrom": 1.92, "first_layer_to_nearest_ceramic_atom": {"Nb–Si": {"least_angstrom": 2.41, "mean_angstrom": 2.53, "film_atoms": 12, "film_atoms_near_the_least": 12, "near_means_within_angstrom": 0.35}, "Nb–Mo": {"least_angstrom": 3.3, "mean_angstrom": 3.46, "film_atoms": 12, "film_atoms_near_the_least": 11, "near_means_within_angstrom": 0.35}}, "in_the_top_angstrom_of_a_cell_of_the_bare_face": "1 Si", "area_angstrom2": 92.0, "film_principal_strains": [0.006, -0.0079], "angle_as_laid_between_film_shortest_in_plane_bond_and_face_shortest_repeat_degrees": 21.8, "k_mesh": [4, 2, 1], "crystals": ["MoSi₂ is indexed in I4/mmm, with a = 3.197 Å, c = 7.811 Å, as DFT relaxed it. It started from the Crystallography Open Database's entry 1010282, which PET-MAD relaxed first."], "structure_relaxed_by_PET_MAD": {"cell_angstrom": [[3.197, 6.393, 0.0], [-12.787, 3.197, 0.0], [0.0, 0.0, 30.375]], "elements": ["Si", "Si", "Si", "Si", "Si", "Si", "Si", "Si", "Si", "Mo", "Mo", "Mo", "Mo", "Mo", "Mo", "Mo", "Mo", "Mo", "Si", "Si", "Si", "Si", "Si", "Si", "Si", "Si", "Si", "Si", "Si", "Si", "Si", "Si", "Si", "Si", "Si", "Si", "Mo", "Mo", "Mo", "Mo", "Mo", "Mo", "Mo", "Mo", "Mo", "Si", "Si", "Si", "Si", "Si", "Si", "Si", "Si", "Si", "Si", "Si", "Si", "Si", "Si", "Si", "Si", "Si", "Si", "Mo", "Mo", "Mo", "Mo", "Mo", "Mo", "Mo", "Mo", "Mo", "Si", "Si", "Si", "Si", "Si", "Si", "Si", "Si", "Si", "Nb", "Nb", "Nb", "Nb", "Nb", "Nb", "Nb", "Nb", "Nb", "Nb", "Nb", "Nb", "Nb", "Nb", "Nb", "Nb", "Nb", "Nb", "Nb", "Nb", "Nb", "Nb", "Nb", "Nb", "Nb", "Nb", "Nb", "Nb", "Nb", "Nb", "Nb", "Nb", "Nb", "Nb", "Nb", "Nb", "Nb", "Nb", "Nb", "Nb", "Nb", "Nb", "Nb", "Nb", "Nb", "Nb", "Nb", "Nb"], "positions_angstrom": [[-7.992, 4.795, 5.5], [-7.992, 7.992, 5.5], [-4.795, 4.795, 5.5], [-4.795, 7.992, 5.5], [-1.598, 4.795, 5.5], [-4.795, 1.599, 5.5], [-11.188, 4.795, 5.5], [1.598, 4.795, 5.5], [-1.598, 1.599, 5.5], [-9.59, 3.197, 6.724], [-9.59, 6.394, 6.724], [-6.393, 3.197, 6.724], [-6.393, 6.394, 6.724], [-3.197, 3.197, 6.724], [-3.197, 6.394, 6.724], [0.0, 0.0, 6.724], [0.0, 3.197, 6.724], [0.0, 6.394, 6.724], [-7.992, 4.795, 8.0], [-7.992, 7.992, 8.0], [-4.795, 4.795, 8.0], [-4.795, 7.992, 8.0], [-1.598, 4.795, 8.0], [-4.795, 1.599, 8.0], [-11.188, 4.795, 8.0], [1.599, 4.795, 8.0], [-1.598, 1.599, 8.0], [-9.59, 3.197, 9.302], [-9.59, 6.394, 9.302], [-6.393, 3.197, 9.302], [-6.393, 6.394, 9.302], [-3.196, 3.197, 9.302], [-3.196, 6.394, 9.302], [0.0, 0.0, 9.302], [0.0, 3.197, 9.302], [0.0, 6.394, 9.302], [-7.992, 4.795, 10.603], [-7.992, 7.992, 10.603], [-4.795, 4.795, 10.603], [-4.795, 7.992, 10.603], [-1.598, 4.795, 10.603], [-4.795, 1.598, 10.603], [-11.188, 4.795, 10.603], [1.598, 4.795, 10.603], [-1.598, 1.598, 10.603], [-9.59, 3.203, 11.876], [-9.596, 6.399, 11.855], [-6.389, 3.186, 11.902], [-6.383, 6.394, 11.85], [-3.194, 3.19, 11.926], [-3.197, 6.386, 11.909], [-12.792, 3.21, 11.904], [0.002, 3.207, 11.921], [-0.012, 6.394, 11.927], [-7.995, 4.761, 13.146], [-7.975, 8.036, 13.139], [-4.802, 4.737, 13.224], [-4.768, 8.006, 13.208], [-1.614, 4.775, 13.277], [-4.798, 1.606, 13.278], [-11.21, 4.805, 13.219], [1.6, 4.837, 13.229], [-1.595, 1.601, 13.271], [-9.589, 3.204, 14.424], [-9.575, 6.431, 14.32], [-6.447, 3.201, 14.557], [-6.389, 6.374, 14.305], [-3.229, 3.19, 14.613], [-3.222, 6.375, 14.471], [-12.729, 3.204, 14.532], [0.008, 3.204, 14.549], [0.017, 6.376, 14.543], [-7.99, 5.108, 15.651], [-7.942, 7.735, 15.64], [-4.879, 5.011, 15.736], [-5.251, 7.947, 15.811], [-1.574, 4.861, 15.797], [-5.012, 1.535, 15.787], [-10.722, 4.856, 15.81], [1.74, 4.632, 15.752], [-1.533, 1.524, 15.76], [-3.129, 5.328, 17.741], [-1.928, 9.799, 17.73], [-3.886, 7.898, 17.822], [-6.359, 6.112, 17.644], [-5.191, 10.398, 17.804], [-7.446, 8.896, 17.765], [-9.487, 6.774, 17.647], [-8.7, 11.465, 17.916], [-10.616, 9.5, 17.77], [-12.68, 7.736, 17.769], [-11.615, 12.413, 17.852], [-0.735, 7.161, 17.886], [-1.492, 4.928, 20.187], [-0.43, 9.469, 20.205], [-2.521, 7.568, 20.189], [-4.712, 5.704, 20.12], [-3.611, 10.215, 20.159], [-5.752, 8.334, 20.144], [-7.893, 6.468, 20.07], [-6.83, 10.998, 20.161], [-8.957, 9.128, 20.171], [-11.054, 7.282, 20.146], [-10.033, 11.844, 20.22], [-12.131, 9.97, 20.196], [-3.089, 5.299, 22.545], [-2.023, 9.827, 22.545], [-4.154, 7.963, 22.545], [-6.286, 6.098, 22.545], [-5.22, 10.627, 22.545], [-7.351, 8.762, 22.545], [-9.482, 6.897, 22.545], [-8.417, 11.426, 22.545], [-10.548, 9.561, 22.545], [-12.679, 7.696, 22.545], [-11.613, 12.225, 22.545], [-0.958, 7.164, 22.545], [-1.49, 4.899, 24.875], [-0.425, 9.428, 24.875], [-2.556, 7.563, 24.875], [-4.687, 5.698, 24.875], [-3.622, 10.227, 24.875], [-5.753, 8.362, 24.875], [-7.884, 6.498, 24.875], [-6.818, 11.026, 24.875], [-8.949, 9.161, 24.875], [-11.081, 7.297, 24.875], [-10.015, 11.825, 24.875], [-12.146, 9.961, 24.875]]}, "structure_relaxed_by_DFT": {"cell_angstrom": [[3.197, 6.393, 0.0], [-12.787, 3.197, 0.0], [0.0, 0.0, 30.375]], "elements": ["Si", "Si", "Si", "Si", "Si", "Si", "Si", "Si", "Si", "Mo", "Mo", "Mo", "Mo", "Mo", "Mo", "Mo", "Mo", "Mo", "Si", "Si", "Si", "Si", "Si", "Si", "Si", "Si", "Si", "Si", "Si", "Si", "Si", "Si", "Si", "Si", "Si", "Si", "Mo", "Mo", "Mo", "Mo", "Mo", "Mo", "Mo", "Mo", "Mo", "Si", "Si", "Si", "Si", "Si", "Si", "Si", "Si", "Si", "Si", "Si", "Si", "Si", "Si", "Si", "Si", "Si", "Si", "Mo", "Mo", "Mo", "Mo", "Mo", "Mo", "Mo", "Mo", "Mo", "Si", "Si", "Si", "Si", "Si", "Si", "Si", "Si", "Si", "Nb", "Nb", "Nb", "Nb", "Nb", "Nb", "Nb", "Nb", "Nb", "Nb", "Nb", "Nb", "Nb", "Nb", "Nb", "Nb", "Nb", "Nb", "Nb", "Nb", "Nb", "Nb", "Nb", "Nb", "Nb", "Nb", "Nb", "Nb", "Nb", "Nb", "Nb", "Nb", "Nb", "Nb", "Nb", "Nb", "Nb", "Nb", "Nb", "Nb", "Nb", "Nb", "Nb", "Nb", "Nb", "Nb", "Nb", "Nb"], "positions_angstrom": [[-7.992, 4.795, 5.5], [-7.992, 7.992, 5.5], [-4.795, 4.795, 5.5], [-4.795, 7.992, 5.5], [-1.598, 4.795, 5.5], [-4.795, 1.599, 5.5], [-11.188, 4.795, 5.5], [1.598, 4.795, 5.5], [-1.598, 1.599, 5.5], [-9.59, 3.197, 6.724], [-9.59, 6.394, 6.724], [-6.393, 3.197, 6.724], [-6.393, 6.394, 6.724], [-3.197, 3.197, 6.724], [-3.197, 6.394, 6.724], [0.0, 0.0, 6.724], [0.0, 3.197, 6.724], [0.0, 6.394, 6.724], [-7.992, 4.795, 8.0], [-7.992, 7.992, 8.0], [-4.795, 4.795, 8.0], [-4.795, 7.992, 8.0], [-1.598, 4.795, 8.0], [-4.795, 1.599, 8.0], [-11.188, 4.795, 8.0], [1.599, 4.795, 8.0], [-1.598, 1.599, 8.0], [-9.59, 3.197, 9.302], [-9.59, 6.394, 9.302], [-6.393, 3.197, 9.302], [-6.393, 6.394, 9.302], [-3.196, 3.197, 9.302], [-3.196, 6.394, 9.302], [0.0, 0.0, 9.302], [0.0, 3.197, 9.302], [0.0, 6.394, 9.302], [-7.992, 4.795, 10.603], [-7.992, 7.992, 10.603], [-4.795, 4.795, 10.603], [-4.795, 7.992, 10.603], [-1.598, 4.795, 10.603], [-4.795, 1.598, 10.603], [-11.188, 4.795, 10.603], [1.598, 4.795, 10.603], [-1.598, 1.598, 10.603], [-9.59, 3.2, 11.876], [-9.593, 6.393, 11.849], [-6.39, 3.191, 11.909], [-6.386, 6.398, 11.845], [-3.186, 3.191, 11.934], [-3.197, 6.386, 11.918], [-12.792, 3.201, 11.912], [0.002, 3.207, 11.928], [-0.014, 6.393, 11.932], [-7.997, 4.766, 13.16], [-7.976, 8.03, 13.155], [-4.8, 4.743, 13.233], [-4.758, 8.004, 13.222], [-1.614, 4.78, 13.291], [-4.787, 1.61, 13.28], [-11.219, 4.803, 13.227], [1.595, 4.836, 13.234], [-1.591, 1.595, 13.282], [-9.586, 3.206, 14.453], [-9.576, 6.419, 14.346], [-6.464, 3.229, 14.612], [-6.388, 6.384, 14.339], [-3.225, 3.196, 14.643], [-3.227, 6.392, 14.51], [-12.713, 3.182, 14.577], [0.021, 3.189, 14.59], [0.015, 6.374, 14.582], [-7.994, 5.114, 15.681], [-7.95, 7.722, 15.672], [-4.872, 4.999, 15.747], [-5.26, 7.971, 15.845], [-1.564, 4.855, 15.834], [-4.992, 1.574, 15.779], [-10.75, 4.834, 15.812], [1.739, 4.625, 15.759], [-1.54, 1.517, 15.766], [-3.141, 5.324, 17.761], [-1.929, 9.77, 17.732], [-3.867, 7.842, 17.81], [-6.351, 6.113, 17.631], [-5.164, 10.32, 17.777], [-7.486, 8.937, 17.752], [-9.501, 6.738, 17.635], [-8.724, 11.502, 17.895], [-10.584, 9.508, 17.758], [-12.668, 7.723, 17.803], [-11.637, 12.423, 17.834], [-0.713, 7.099, 17.83], [-1.486, 4.899, 20.175], [-0.437, 9.435, 20.174], [-2.534, 7.556, 20.17], [-4.724, 5.69, 20.101], [-3.606, 10.202, 20.128], [-5.762, 8.338, 20.143], [-7.882, 6.452, 20.049], [-6.816, 10.983, 20.155], [-8.956, 9.13, 20.143], [-11.045, 7.269, 20.136], [-10.018, 11.828, 20.202], [-12.132, 9.966, 20.162], [-3.085, 5.28, 22.455], [-2.02, 9.809, 22.455], [-4.151, 7.944, 22.455], [-6.282, 6.08, 22.455], [-5.216, 10.608, 22.455], [-7.348, 8.744, 22.455], [-9.479, 6.879, 22.455], [-8.413, 11.408, 22.455], [-10.544, 9.543, 22.455], [-12.675, 7.678, 22.455], [-11.61, 12.207, 22.455], [-0.954, 7.145, 22.455], [-1.487, 4.881, 24.785], [-0.421, 9.41, 24.785], [-2.552, 7.545, 24.785], [-4.684, 5.68, 24.785], [-3.618, 10.209, 24.785], [-5.749, 8.344, 24.785], [-7.88, 6.479, 24.785], [-6.815, 11.008, 24.785], [-8.946, 9.143, 24.785], [-11.077, 7.278, 24.785], [-10.012, 11.807, 24.785], [-12.143, 9.942, 24.785]]}, "notes_on_the_results": {"warnings": ["By PET-MAD's energies of known phases, these two would react, by 0.41 eV an atom. This is their contact before any new phase has grown."]}, "run_times": ["search of a film's placings with PET-MAD (129 atoms): 106 s on 16 vCPUs (AMD EPYC).", "r²SCAN+rVV10 relaxation of a slab, 5 runs (48 to 129 atoms): 31 to 368 s each on 16 vCPUs (AMD EPYC, Intel Xeon)."]}